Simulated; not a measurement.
{"formula": "K6PbO5", "space_group": "I4mm", "property": "electric field gradients and quadrupole couplings", "method": {"name": "r²SCAN", "program": "dft", "known_error": "In our tests on 74 crystals, 83 quadrupole couplings of various elements lay typically 10% from the measured ones, and within 25% four times in five, though small ones can be far off."}, "notes": ["The gradients are for atoms at rest. Vzz is the tensor's principal value of largest size. A coupling is the size of eQVzz/h, for the isotope's tabulated quadrupole moment Q (Stone, IAEA, INDC(NDS)-0833, 2021). A site's number counts its element's sites in the structure's order.", "Spin–orbit coupling is left out, which can move the gradients at and beside Pb. In our tests it moved some heavy elements' by next to nothing, and Bi's in Bi₂Se₃ by over half.", "We haven't compared a gradient at Pb with measurement, so the known error doesn't cover it.", "The remaining notes are on the crystal's structure and ground state.", "The gap in r²SCAN is typically 20 to 30% too narrow, by our tests."], "caution": "The crystal's structure or ground state is in some doubt; see the notes after the results.", "values": {"sites": {"K1": {"Vzz_1e21_V_per_m2": 0.89, "asymmetry": 0.07, "Vzz_axis": "along c", "isotope": "39K", "quadrupole_coupling_size_MHz": 1.3, "highest_NQR_line_MHz": 0.651}, "K2": {"Vzz_1e21_V_per_m2": -4.16, "asymmetry": 0.57, "Vzz_axis": "at 60° to its shortest bond (to O)", "isotope": "39K", "quadrupole_coupling_size_MHz": 6.07, "highest_NQR_line_MHz": 3.19}, "Pb": {"Vzz_1e21_V_per_m2": 1.8, "asymmetry": 0.0}, "O1": {"Vzz_1e21_V_per_m2": 10.0, "asymmetry": 0.0, "isotope": "17O", "quadrupole_coupling_size_MHz": 6.19, "highest_NQR_line_MHz": 1.86}, "O2": {"Vzz_1e21_V_per_m2": 9.21, "asymmetry": 0.21, "isotope": "17O", "quadrupole_coupling_size_MHz": 5.7, "highest_NQR_line_MHz": 1.69}}}, "structure": {"cell": {"a": 8.473, "c": 6.233}, "sites": [["K", "4b", 0, 0.5, 0], ["K", "8c", 0.1975, 0.1975, 0.122], ["Pb", "2a", 0, 0, 0.679], ["O", "2a", 0, 0, 0.3393], ["O", "8d", 0.2542, 0, 0.7685]], "relaxed_in": "r²SCAN", "starting_structure": "a calculated one from the Open Quantum Materials Database"}, "ground_state": {"method": "r²SCAN", "program": "dft", "energy_above_hull_meV_per_atom": 38, "magnetic_order": "none"}, "notes_on_the_results": {"notes": ["The remaining notes are on the crystal's structure and ground state.", "Another structure of this formula, one built by analogy with a form of Na₆PbO₅, in space group Cmcm, lies 8 meV per atom below the crystal."]}, "run_times": {"this_property": ["r²SCAN single point with electric field gradients (12 atoms, 192 k-points): 23 s on 4 vCPUs (Intel Xeon)."]}}